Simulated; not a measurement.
{"formula": "C12H24Cl2CuN4O18Sr2", "space_group": "P-1", "property": "magnetic ground state among collinear orders", "method": {"name": "r²SCAN+rVV10", "program": "dft", "known_error": "On insulators without a U in our tests, it told rightly whether a magnet has a net moment or is an antiferromagnet in 124 of 135, missed measured ordered moments by 0.4 μB on average, and gave an order to 9 of 22 that really have none. Its competing phases and elements may have used one too. Put on one zero, their energies agreed within 0.13 meV per atom in nine of ten, but about one magnetic run in fifty ended in another state."}, "notes": ["The moments are spins alone, and a site's is that within a sphere whose radius is about 0.4 of its atom's shortest bond.", "A label such as O4 counts that element's sites, in the structure's order.", "r²SCAN binds monovalent Cu in oxides too weakly against divalent Cu and the metal, by about 0.1 eV for each Cu atom in our test against measurement. So it makes Cu₂O unstable against CuO and Cu, though the real one is stable. r²SCAN binds monovalent Cu in halides too weakly against divalent Cu and the metal, by 0.3 to 0.5 eV for each Cu atom in our tests against measurement. So it makes the real CuCl, CuBr and CuI unstable, and halides with less Cu too stable.", "Without a U, the gap in r²SCAN+rVV10 of a compound with moments on an open d shell can be several times too narrow."], "caution": "Some of these results are doubtful; see the notes after them.", "structure": {"cell": {"a": 6.581, "b": 7.536, "c": 13.238, "alpha": 82.24, "beta": 80.1, "gamma": 80.64}, "sites": [["Sr", "2i", 0.2632, 0.1133, 0.4014], ["Cu", "1a", 0, 0, 0], ["C", "2i", 0.0108, 0.9443, 0.2091], ["C", "2i", 0.1594, 0.1537, 0.8064], ["C", "2i", 0.2761, 0.2347, 0.6146], ["C", "2i", 0.2828, 0.245, 0.7272], ["C", "2i", 0.3397, 0.2293, 0.9245], ["C", "2i", 0.4562, 0.3271, 0.8444], ["O", "2i", 0.034, 0.9651, 0.2974], ["O", "2i", 0.1146, 0.4431, 0.1244], ["O", "2i", 0.1352, 0.4247, 0.3248], ["O", "2i", 0.1234, 0.0009, 0.1255], ["O", "2i", 0.14, 0.8147, 0.5054], ["O", "2i", 0.1618, 0.3519, 0.5655], ["O", "2i", 0.398, 0.1057, 0.577], ["O", "2i", 0.4228, 0.0985, 0.2149], ["O", "2i", 0.406, 0.6969, 0.6462], ["N", "2i", 0.1889, 0.1483, 0.9046], ["N", "2i", 0.4267, 0.3369, 0.7469], ["H", "2i", -0.0022, 0.3931, 0.1081], ["H", "2i", 0.0229, 0.5054, 0.3612], ["H", "2i", 0.1137, 0.7227, 0.4667], ["H", "2i", 0.1559, 0.5281, 0.0649], ["H", "2i", 0.1228, 0.4445, 0.2512], ["H", "2i", 0.2374, 0.7546, 0.5522], ["H", "2i", 0.3182, 0.0785, 0.175], ["H", "2i", 0.3647, 0.2221, 1.0037], ["H", "2i", 0.3182, 0.741, 0.7066], ["H", "2i", 0.4262, 0.6002, 0.1393], ["H", "2i", 0.4898, 0.8225, 0.8312], ["H", "2i", 0.5497, 0.4313, 0.3317], ["Cl", "2i", 0.2614, 0.7022, 0.9339]], "relaxed_in": "r²SCAN+rVV10", "starting_structure": "a measured one from the Crystallography Open Database"}, "values": {"magnetic_order": "ferromagnetic", "kind_of_order_is_decided_in_this_method": false, "net_moment_μB_per_formula_unit": 1.0, "magnetisation_T": 0.018, "site_moments_μB": {"Cu": 0.68, "O4": 0.05, "N1": 0.05}}, "ground_state": {"method": "r²SCAN+rVV10", "program": "dft", "energy_above_hull_meV_per_atom": 131}, "notes_on_the_results": {"notes": ["The lowest orders that were compared lie within 1 meV per magnetic atom of each other, so in this method the crystal would order only below about 10 K, if at all, unless other pairs of spins couple more strongly.", "Its volume ends 5% smaller than in the measured structure from which it began. The calculation leaves out thermal and zero-point expansion.", "The magnetic order is undecided, since the lowest states are too close to rank with confidence. One of them has opposed spins and no net moment, and the values are for another.", "This is the lowest state found from nine collinear starts. With the full k-points, and relaxed only where that promised a gain, the best other state, in which the share of Cu–Cu pairs that are opposed is all at 6.58 Å, all at 7.54 Å and all at 13.24 Å, lies within 0.1 meV per Cu of it."]}}